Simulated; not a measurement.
{"material": "amorphous Hf₅₂Zr₃₉La₉ oxide", "nominal_atomic_percent": {"Hf": 17.6, "La": 3.05, "O": 66.16, "Zr": 13.2}, "how_its_cells_were_made": "The learned potential PET-MAD-S 1.6 cooled 6 melts of about 100 atoms (starting temperature 4300 to 4500 K) at 94 to 300 K/ps, with its pressure corrected to DFT's, to 45% of their starting temperature, and then to 300 K in a few ps. VASP, in r²SCAN+rVV10 without spin, then relaxed each glass's atoms and volume at 0 K. Springs kept the hot anions from pairing. So fast a quench leaves more disorder than a real glass has, and the composition may really crystallise or unmix.", "cell": "Number 1 of 6. One cell's values scatter about the glass's.", "atoms_in_the_cell": {"Hf": 17, "La": 4, "O": 66, "Zr": 13}, "structure": {"method": "A learned potential's quench, last relaxed in r²SCAN+rVV10 by our DFT code.", "cubic_cell_side_angstrom": 10.863, "positions_angstrom": {"Hf": [[2.72, 2.75, 9.69], [3.05, 10.59, 8.13], [8.57, 8.44, 7.09], [7.57, 6.18, 1.68], [0.9, 3.64, 3.85], [10.13, 0.28, 4.92], [0.85, 8.43, 6.85], [1.34, 1.14, 2.29], [3.05, 9.89, 4.23], [4.22, 7.63, 7.18], [2.94, 2.42, 5.67], [5.83, 2.28, 9.7], [4.39, 7.35, 1.99], [8.67, 4.85, 7.29], [1.9, 5.12, 0.96], [5.25, 3.57, 1.81], [7.92, 1.07, 0.79]], "La": [[6.88, 9.75, 3.41], [5.91, 0.34, 6.3], [8.26, 2.96, 3.8], [6.59, 8.9, 10.15]], "O": [[6.6, 1.79, 7.91], [4.92, 10.52, 4.31], [6.76, 4.64, 2.77], [9.02, 10.79, 10.0], [10.23, 1.97, 9.38], [8.06, 0.9, 4.96], [10.83, 4.64, 7.29], [3.4, 8.13, 3.48], [9.15, 2.53, 1.43], [3.17, 9.58, 10.09], [10.13, 9.19, 5.93], [0.83, 2.24, 5.65], [2.76, 8.89, 6.17], [3.29, 0.57, 6.31], [10.03, 4.54, 4.33], [0.95, 3.71, 10.37], [0.16, 7.97, 2.64], [4.64, 3.52, 8.69], [1.1, 5.51, 2.87], [9.14, 5.28, 0.84], [2.6, 2.13, 3.76], [7.18, 8.52, 5.55], [1.95, 1.09, 0.2], [2.85, 7.12, 0.67], [6.58, 1.89, 2.17], [4.97, 7.35, 9.01], [9.31, 9.95, 3.51], [8.63, 6.78, 3.35], [7.88, 2.38, 10.04], [1.23, 9.66, 8.47], [3.93, 5.1, 2.03], [2.25, 3.36, 7.65], [7.69, 10.15, 7.73], [2.23, 7.22, 8.08], [7.86, 10.04, 1.39], [4.06, 1.08, 9.22], [4.92, 2.8, 5.72], [2.3, 4.42, 5.23], [5.94, 6.63, 0.47], [1.58, 1.24, 8.6], [10.54, 1.86, 3.54], [8.97, 2.91, 7.17], [3.86, 5.53, 7.51], [5.0, 9.2, 1.24], [6.21, 7.33, 3.06], [6.09, 0.45, 10.68], [4.8, 9.55, 7.7], [3.25, 4.74, 10.31], [0.13, 8.9, 10.67], [7.23, 4.58, 5.63], [9.18, 5.0, 9.24], [10.38, 7.65, 8.17], [10.7, 0.16, 1.24], [10.13, 0.65, 7.06], [0.9, 6.76, 5.68], [5.35, 6.5, 5.88], [8.55, 7.78, 0.62], [0.67, 6.3, 10.56], [1.34, 3.21, 1.9], [6.7, 4.97, 8.23], [1.13, 10.61, 4.12], [2.98, 10.76, 2.27], [4.21, 2.3, 0.53], [7.96, 7.55, 8.81], [6.06, 4.05, 0.09], [8.79, 6.57, 6.13]], "Zr": [[3.99, 0.07, 0.52], [5.08, 5.45, 9.68], [7.11, 6.57, 4.83], [9.74, 3.57, 10.69], [10.62, 6.56, 3.95], [8.52, 1.09, 8.3], [0.22, 2.54, 7.51], [0.29, 0.14, 10.01], [9.6, 6.85, 9.98], [1.82, 5.32, 6.96], [5.44, 4.44, 6.74], [9.85, 9.2, 1.69], [1.81, 7.96, 10.02]]}}, "density": {"method": "The volume that VASP's r²SCAN+rVV10 gave after the learned potential's quench.", "known_error": "It was 4% from the measured density (root mean square) in 45 oxide glasses and dense films.", "g_per_cm3": 7.55}, "thermal_conductivity": {"method": "Calculated by the harmonic theory of Allen and Feldman, in r²SCAN+rVV10 without spin, by our plane-wave PAW DFT code. That relaxed the cell's atoms again at its volume, to 0.003 eV/Å, and found its force constants by perturbation theory, at 500 eV and Γ. They were interpolated to 4×4×4 wavevectors, with the long-ranged forces of the Born charges. A mode's diffusivity sums its couplings to the others by the heat flux, and we gave that sum's delta function a Gaussian's standard deviation of 1.1 meV, which is four spacings of the lower half of the modes. The modes have Bose–Einstein statistics, and the structure is frozen at every temperature. Anharmonicity, the long free paths of sound waves, any electrons' heat and a film's interfaces are left out.", "known_error": "It usually reads low, and it failed its check on films. For about 55 bulk oxide glasses at room temperature, it gave a median 0.8 of the measured value, and 0.65 to 1.1 for eight in ten. About a quarter of those were measured as diffusivities, which we multiplied by our own heat capacities. For 19 oxide and nitride films the median was 0.8 too, but that range was 0.5 to 1.6, and it predicted the changes between one laboratory's films no better than assuming none. In–Zn and In–Ga–Zn oxides read 0.45 to 0.75, and no oxide of Hf or Zr could be checked. Other temperatures are nearly unchecked, and the cold values can be much lower still, as Si₃N₄'s was at 100 K.", "at_300_k_w_per_m_k": 0.853, "along_x_y_and_z_at_300_k_w_per_m_k": [0.876, 0.869, 0.814], "by_temperature_w_per_m_k": {"100 K": 0.403, "150 K": 0.572, "200 K": 0.699, "250 K": 0.789, "300 K": 0.853, "400 K": 0.931, "500 K": 0.975, "600 K": 1.0}}, "dielectric_response": {"method": "Perturbation theory in r²SCAN+rVV10 by our DFT code, on a shifted 2×2×2 mesh, with the ions' part from the harmonic modes at Γ. One soft mode can dominate that part in a cell.", "known_error": "These weren't themselves checked against measurements. In 356 oxide cells both constants were a median 2% above those of a method in VASP, whose static constant erred by about 25% against measured oxides. That one was 1.6 to 1.8 times too high for five of nine films with much La or Zr, and only 0.4 to 0.6 of the four highest measured constants, those of Nb₂O₅, SrTa₂O₆, LaLuO₃ and a bismuth borate.", "electronic_dielectric_constant": 4.5, "static_dielectric_constant": 21.1, "mean_born_charges_e": {"Hf": 5.03, "La": 4.33, "O": -2.55, "Zr": 5.02}}, "notes_on_the_results": {"remarks": ["1 of the 6 melts showed Bragg peaks at first, and ended amorphous only when cooled again, faster."]}, "run_times": ["r²SCAN+rVV10 relaxation, perturbation theory with a field and Allen–Feldman sums in our DFT code (100 atoms): 759 s on 16 vCPUs (AMD EPYC)."]}